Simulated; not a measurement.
{"formula": "Mg3NF3", "space_group": "Pm-3m", "property": "Seebeck coefficient against doping and temperature", "of": {"carriers": "holes"}, "method": {"name": "Boltzmann equation at a constant relaxation time, on HSE06's bands with spin–orbit coupling, as our own script fitted them to its levels and r²SCAN's", "program": "The DFT code and BoltzTraP2 26.3.1"}, "notes": ["BoltzTraP2 interpolated the bands from 47 k-points that symmetry leaves distinct, and misses further points near the edges by about 1 meV.", "Each mass is that of one parabolic band with as many holes and the same conductivity or Seebeck coefficient.", "While one sign of carrier conducts, the coefficient depends on how the relaxation time changes with energy, and not on its length. The second set of values has scattering in proportion to the density of states, which in doped crystals missed measurements by more, nearly always falling short, and sometimes had the wrong sign.", "Doping only moves the Fermi level in the static crystal's bands, which is crude at 10²¹ per cm³. Phonon drag and polarons are left out, and whether the crystal can be so doped or so heated isn't calculated.", "The remaining notes are on the crystal's structure and ground state.", "The gap in r²SCAN is typically 20 to 30% too narrow, by our tests."], "caution": "Some of these results are doubtful; see the notes after them.", "structure": {"cell": {"a": 4.205}, "sites": [["Mg", "3c", 0, 0.5, 0.5], ["N", "1b", 0.5, 0.5, 0.5], ["F", "3d", 0.5, 0, 0]], "relaxed_in": "r²SCAN", "starting_structure": "a measured one from the Crystallography Open Database"}, "values": {"net_doping_per_cm3": [1e+18, 1e+19, 1e+20, 1e+21], "seebeck_coefficient_microvolt_per_K": {"300 K": [667, 470, 275, 110], "600 K": [771, 572, 376, 194], "900 K": [842, 644, 446, 257]}, "seebeck_coefficient_with_scattering_by_density_of_states_microvolt_per_K": {"300 K": [602, 404, 215, 65], "600 K": [698, 500, 304, 122], "900 K": [758, 560, 363, 173]}, "conductivity_over_relaxation_time_1e18_per_ohm_m_s": {"300 K": [0.013, 0.13, 1.3, 12], "600 K": [0.011, 0.11, 1.1, 11], "900 K": [0.0094, 0.094, 0.94, 8.9]}, "fermi_level_below_the_valence_band_top_eV": {"300 K": [-0.13, -0.07, -0.01, 0.09], "600 K": [-0.33, -0.21, -0.09, 0.05], "900 K": [-0.56, -0.38, -0.2, -0.01]}, "conductivity_mass_in_electron_masses": {"300 K": [2.2, 2.2, 2.2, 2.4], "600 K": [2.5, 2.5, 2.5, 2.7], "900 K": [3.0, 3.0, 3.0, 3.2]}, "seebeck_mass_in_electron_masses": {"300 K": [3.8, 3.9, 3.9, 4.0], "600 K": [4.3, 4.3, 4.3, 4.5], "900 K": [4.9, 5.0, 5.0, 5.2]}, "highest_power_factor_over_relaxation_time_1e10_W_per_m_K2_s": {"300 K": 15, "600 K": 39, "900 K": 59}, "doping_at_that_power_factor_per_cm3": {"300 K": 7e+20, "600 K": 1e+21, "900 K": 1e+21}, "seebeck_coefficient_at_that_power_factor_microvolt_per_K": {"300 K": 133, "600 K": 194, "900 K": 257}, "gap_of_these_bands_eV": 5.35}, "ground_state": {"method": "r²SCAN", "program": "dft", "energy_above_hull_meV_per_atom": 0, "magnetic_order": "none"}, "notes_on_the_results": {"notes": ["The bands are r²SCAN's, corrected by a fit to HSE06's own levels at 46 k-points. Near the edges the fit misses a point that is left out of it by about 1 meV, on average.", "The bands have a gap of 5.35 eV, against a gap of 4.47 eV in r²SCAN with spin–orbit coupling.", "Within 0.3 eV of their top, the valence bands have maxima at Γ (one valley, shared by 3 bands).", "The highest power factor is sought among the dopings of 10¹⁷ to 10²¹ per cm³ that give the coefficient the carriers' own sign, and leave the Fermi level within 0.5 eV of the gap. At 600 and 900 K it is still rising at one of those limits."], "on_the_method": {"known_error": "In our only tests with gaps over 1 eV in r²SCAN, on three oxides and TiCoSb, whose gaps reach 2.2 eV, it fell short of all 14 measured coefficients, typically by a third."}}, "run_times": {"this_property": ["r²SCAN+SOC single point with band energies, 4 runs (7 atoms, 128 k-points): from 6 s (bands at 8 k-points) to 11 s (bands at 37 k-points) on 4 vCPUs (AMD EPYC), summing to 35 s.", "Gaussian-process model of a hybrid's correction to the bands, 3 runs: 1 s each on 4 vCPUs, summing to 3 s.", "HSE06+SOC single point with band energies, 2 runs (7 atoms, 5×5×5 k-mesh, light settings): 48 s (bands at 16 k-points) and 55 s (bands at 20 k-points) on 16 vCPUs (AMD EPYC).", "BoltzTraP2, band interpolation and Boltzmann transport (7 atoms, 4 bands, 47 irreducible k-points): 4 s on 4 vCPUs (Intel Xeon).", "BoltzTraP2, band interpolation and search for valleys (7 atoms, 4 bands, 47 irreducible k-points): 2 s on 4 vCPUs (Intel Xeon).", "Together these used 30 vCPU-minutes."]}}